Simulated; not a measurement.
{"formula": "Yb2AlGe3", "space_group": "Pnma", "property": "relaxed structure and formation energy", "method": {"name": "r²SCAN", "program": "dft", "known_error": "On alloys and other crystals with few anions or none in our tests, it missed measured formation enthalpies by 0.05 eV per atom and volumes by 1.5% on average. Its competing phases and elements may have used any of our builds. Put on one zero, their energies agreed within 0.13 meV per atom in nine of ten, but about one magnetic run in fifty ended in another state."}, "notes": ["The hull is built from a list of measured and predicted phases of these elements, in the same method. Most of those were relaxed by a learned potential and then loosely by DFT, which in a few left the potential's cell as it was.", "The states at the Fermi level are averaged over about 0.1 eV.", "A label such as Yb1 counts that element's sites, in the structure's order.", "The formation energy is relative to fcc Yb, fcc Al and diamond Ge.", "Our list of phases has no other structure of this formula, so none was compared.", "The relaxed crystal is itself among the listed phases, one from the Materials Project.", "r²SCAN binds trivalent Yb too weakly, by about 0.6 eV for each Yb atom beyond its usual error, and divalent YbCl₂ by 0.4, in our tests against measurement. It also puts Yb's filled 4f levels too high, which narrows the gap of a compound of divalent Yb or closes it."], "structure": {"cell": {"a": 6.829, "b": 4.157, "c": 18.081}, "sites": [["Yb", "4c", 0.1678, 0.25, 0.0826], ["Yb", "4c", 0.1943, 0.25, 0.2987], ["Al", "4c", 0.4572, 0.25, 0.9403], ["Ge", "4c", 0.1239, 0.25, 0.6866], ["Ge", "4c", 0.2482, 0.25, 0.4657], ["Ge", "4c", 0.4913, 0.25, 0.685]], "relaxed_in": "r²SCAN", "before_relaxation": {"source": "a calculated one from the Materials Project", "space_group": "Pnma", "cell": {"a": 6.928, "b": 4.196, "c": 18.326}, "sites": [["Yb", "4c", 0.1655, 0.25, 0.0799], ["Yb", "4c", 0.1866, 0.25, 0.2989], ["Al", "4c", 0.4634, 0.25, 0.9387], ["Ge", "4c", 0.1322, 0.25, 0.6884], ["Ge", "4c", 0.2423, 0.25, 0.4637], ["Ge", "4c", 0.4965, 0.25, 0.6842]]}}, "values": {"formation_energy_eV_per_atom": -0.646, "energy_above_hull_meV_per_atom": 0, "cohesive_energy_eV_per_atom": 3.86, "band_gap_eV": 0.0, "states_at_fermi_level_per_eV_per_atom": 0.73, "unenhanced_sommerfeld_coefficient_mJ_per_K2_per_mol_of_atoms": 1.72, "density_g_per_cm3": 7.65, "volume_Å3_per_atom": 21.39, "magnetic_order": "none", "formation_energy_with_spin_orbit_eV_per_atom": -0.656, "band_gap_with_spin_orbit_eV": 0.0, "states_at_fermi_level_with_spin_orbit_per_eV_per_atom": null, "dimensions_of_bonding": 3, "is_polar": false, "nearest_neighbours_Å": {"Ge–Ge": 2.49, "Al–Ge": 2.55, "Yb–Ge": 2.99}, "neighbours": {"Yb1": "7 Ge at 2.99 to 3.14 Å and 3 Al (1 at 3.24 and 2 at 3.32 Å)", "Yb2": "9 Ge at 3.00 to 3.19 Å and 2 Al at 3.46 Å", "Al": "4 Ge (2 at 2.55, 1 at 2.56 and 1 at 2.61 Å), 2 Al at 3.05 Å and 5 Yb (1 at 3.24, 2 at 3.32 and 2 at 3.46 Å)", "Ge1": "2 Ge at 2.49 and 2.51 Å, 1 Al at 2.56 Å and 6 Yb (2 at 3.02, 2 at 3.14 and 2 at 3.16 Å)", "Ge2": "3 Al (2 at 2.55 and 1 at 2.61 Å) and 4 Yb (1 at 3.00, 2 at 3.02 and 1 at 3.04 Å)", "Ge3": "2 Ge at 2.49 and 2.51 Å (111° apart) and 6 Yb (2 at 2.99, 2 at 3.00 and 2 at 3.19 Å)"}, "shortest_distances_of_other_pairs_Å": {"Yb–Yb": 3.84}, "lowest_mixture_of_other_formulas": [{"formula": "YbAl2Ge2", "space_group": "P-3m1", "share_of_atoms": 0.417, "formation_energy_eV_per_atom": -0.499, "structure_is_from": "the Materials Project"}, {"formula": "Yb3Ge5", "space_group": "P-62m", "share_of_atoms": 0.333, "formation_energy_eV_per_atom": -0.66, "structure_is_from": "the Materials Project"}, {"formula": "YbGe", "space_group": "Cmcm", "share_of_atoms": 0.25, "formation_energy_eV_per_atom": -0.823, "structure_is_by_analogy": true}], "energy_above_that_mixture_meV_per_atom": -12}, "notes_on_the_results": {"notes": ["DFT reaches this structure both by itself and after a learned potential has taken the relaxation's first steps. No distortion of lower symmetry was looked for, except any that an order of spins or orbitals brings, so the crystal may be unstable against one.", "The values with spin–orbit coupling rest on a further run, with no atom moved. All the others leave it out. The states vary steeply with energy near the Fermi level, so their average can be far from the density at that level itself.", "No lower state came from starting with parallel or opposed spins."]}, "run_times": {"relaxation_and_ground_state": ["r²SCAN single point, 4 runs (24 atoms): from 27 s to 38 s (both of those: 70 k-points, light settings) on 4 vCPUs (AMD EPYC), summing to 2.3 min.", "r²SCAN single point, 24 runs: from 10 s (24 atoms, 80 k-points, light settings) to 1.8 min (24 atoms, 70 k-points, spin-polarised, light settings) on 16 vCPUs, summing to 20 min.", "r²SCAN relaxation, 3 runs (24 atoms): from 31 s (30 k-points, spin-polarised, 5 steps) to 51 s (80 k-points, spin-polarised, 4 steps) on 16 vCPUs (AMD EPYC), summing to 2.0 min.", "r²SCAN single point with band energies (24 atoms, 100 k-points, bands at 120 k-points): 48 s on 16 vCPUs (AMD EPYC).", "r²SCAN single point with density of states (24 atoms, 64 k-points, 512-point k-mesh for the density of states): 38 s on 16 vCPUs (AMD EPYC).", "r²SCAN+SOC single point with density of states (24 atoms, 64 k-points, 512-point k-mesh for the density of states): 2.3 min on 16 vCPUs (AMD EPYC).", "Together these used 7.1 vCPU-hours."]}}